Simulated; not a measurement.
{"formula": "SrSeO4", "space_group": "P2_1/c", "property": "relaxed structure and ground state", "method": {"name": "LAK", "program": "VASP 6.6.1", "in_general": "The crystal is relaxed with density functional theory in VASP, a plane-wave PAW code, using LAK, a meta-GGA functional, with spin. DFT starts from a learned potential's guess (PET-MAD or PET-OMat) where that lies near the starting structure, and from the starting structure too where the guess goes far. A few collinear magnetic orders are tried wherever a moment survives, and the relaxation keeps the starting symmetry unless such an order lowers it. All this is at 0 K, for perfectly ordered crystals, without zero-point energy, spin–orbit coupling, a Hubbard U or long-range dispersion forces. VASP gives the energies, forces and stresses, and our own optimiser moves the atoms and the cell, with the stress corrected for the finite cutoff."}, "values": {"volume_Å3_per_atom": 14.69, "density_g_per_cm3": 4.35, "formation_energy_eV_per_atom": -1.896, "band_gap_eV": 4.71, "least_direct_gap_eV": 4.71, "magnetic_order": "none"}, "structure": {"cell": {"a": 6.898, "b": 7.376, "c": 8.69, "beta": 127.14}, "sites": [["Sr", "4e", 0.1773, 0.1568, 0.278], ["Se", "4e", 0.3091, 0.6648, 0.1945], ["O", "4e", 0.1159, 0.6626, 0.6148], ["O", "4e", 0.1927, 0.5049, 0.2491], ["O", "4e", 0.3284, 0.6093, 0.0201], ["O", "4e", 0.41, 0.2159, 0.1232]], "relaxed_in": "LAK", "starting_structure": "a measured one from the Crystallography Open Database", "before_relaxation": {"space_group": "P2_1/c", "cell": {"a": 6.874, "b": 7.34, "c": 8.656, "beta": 127.08}, "sites": [["Sr", "4e", 0.1779, 0.1577, 0.2792], ["Se", "4e", 0.3078, 0.6651, 0.1936], ["O", "4e", 0.1158, 0.6625, 0.6154], ["O", "4e", 0.1932, 0.5052, 0.2484], ["O", "4e", 0.3257, 0.6094, 0.0192], ["O", "4e", 0.412, 0.2167, 0.1248]]}}, "measured": ["Measured at an unlisted temperature: a = 6.874 Å, b = 7.340 Å, c = 8.656 Å and β = 127.08° (Effenberger and Pertlik, Zeitschrift für Kristallographie, 1986; COD 9014342). The relaxed volume is 1.2% larger. In the measured cell, the relaxed fractional coordinates put every atom within 0.02 Å of its measured place."], "notes_on_the_results": {"notes": ["Relaxed SrSeO₄: space group P2_1/c, 24 atoms in the primitive cell, 14.69 Å³ per atom, 4.35 g/cm³", "Neighbours: Sr has 9 O at 2.58 to 3.00 Å [1 more O at 3.31 Å]. Se has 4 O (1 at 1.64, 2 at 1.65 and 1 at 1.66 Å) [SeO₄ tetrahedron, angles 104 to 114°]. O1 has 1 Se at 1.66 Å and 3 Sr (1 at 2.65, 1 at 2.72 and 1 at 3.00 Å). O2 has 1 Se at 1.65 Å and 2 Sr at 2.59 and 2.66 Å. O3 has 1 Se at 1.65 Å and 2 Sr at 2.59 and 2.76 Å. O4 has 1 Se at 1.64 Å and 2 Sr at 2.58 and 2.68 Å.", "Formation energy: −1.896 eV per atom, from fcc Sr (space group Fm-3m), trigonal Se (space group P3_121) and O₂ molecules.", "Magnetism: no moments survive from a start with parallel spins.", "Band gap (LAK): 4.71 eV, direct, at Γ. The valence bands are as high at the zone-boundary point k = (0.5, 0, 0), to within 0.01 eV. Here k is in the reciprocal axes of the conventional cell."]}, "run_times": {"this_calculation": ["The learned potential PET-MAD, first guess at the structure, which DFT may not use (24 atoms): 9 s on 4 vCPUs (Intel Xeon).", "VASP, LAK single point (24 atoms, 16 k-points, spin-polarised, light settings): 6.9 min on 4 vCPUs (AMD EPYC).", "VASP, LAK single point (24 atoms, 60 k-points): 4.1 min on 16 vCPUs (Intel Xeon).", "The learned potential PET-OMat, finite-difference Hessian to precondition DFT's relaxation (24 atoms): 12 s on 4 vCPUs (AMD EPYC).", "VASP, LAK relaxation (24 atoms, 16 k-points, 5 steps): 7.1 min on 16 vCPUs (Intel Xeon).", "VASP, LAK single point with band energies (24 atoms, 30 k-points, bands at 110 k-points): 12 min on 16 vCPUs (Intel Xeon).", "Together these used 6.7 vCPU-hours."]}}